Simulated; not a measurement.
{"formula": "Rb2KAmCl6", "space_group": "R-3m", "property": "relaxed structure and formation energy", "method": {"name": "r²SCAN+rVV10", "program": "dft", "known_error": "On compounds of Pa to Cm in our tests, with or without rVV10, it missed over 50 measured formation enthalpies by 0.07 to 0.08 eV per atom and 147 volumes by 2.2% on average."}, "notes": ["DFT took every step of the relaxation. No distortion of lower symmetry was looked for, except any that an order of spins or orbitals brings, so the crystal may be unstable against one.", "The values with spin–orbit coupling rest on a further run, with no atom moved and the spins started along c. All the others leave it out. With Pa to Cm we haven't tested the coupling's effect on the formation energy against measurement, and it can differ much between functionals and between programs.", "The hull is built from a list of measured and predicted phases of these elements, in the same method. Most of those were relaxed by a learned potential and then loosely by DFT, which in a few left the potential's cell as it was.", "In our tests the cohesive energies of Th to Cm missed by up to 1 eV per atom.", "The density takes Am's mass number as 243.", "Nearly all the compounds of Am from which the hull is built are copies of like elements' compounds, so a missing competing phase is likelier than usual.", "A partly filled 5f shell has several states in r²SCAN, and a calculation can end in one that is up to 0.1 eV per atom above the lowest, with another gap and another ranking of the magnetic orders. An order of the 5f electrons can distort a crystal far more here than it really does: in our tests it strained a cubic one by 3.5%. In our tests against measurement, r²SCAN bound trivalent americium too weakly, by about 0.8 eV for each Am atom, and tetravalent by 0.4. So it can make americium divalent where it really isn't.", "The moments on americium are the spins alone, without the orbital moment. In trivalent americium, the usual kind, the orbital moment cancels the spin, so americium may really have no moment.", "Americium has no stable isotope, so this crystal is radioactive.", "With spin–orbit coupling a gap in r²SCAN+rVV10 is usually too narrow, so it needn't be nearer the real one than the gap without.", "r²SCAN+rVV10 can choose the wrong magnetic order, or give one to a crystal that really has none."], "caution": "Some of these results are doubtful; see the notes after them.", "values": {"formation_energy_eV_per_atom": -2.31, "energy_above_hull_meV_per_atom": 83, "cohesive_energy_eV_per_atom": 3.62, "band_gap_eV": 0.67, "gap_is_direct": false, "least_direct_gap_eV": 0.7, "density_g_per_cm3": 3.07, "volume_Å3_per_atom": 36.01, "magnetic_order": "ferromagnetic", "kind_of_order_is_decided_in_this_method": false, "net_moment_μB_per_formula_unit": 6.0, "formation_energy_with_spin_orbit_eV_per_atom": -2.323, "band_gap_with_spin_orbit_eV": 0.46, "dimensions_of_bonding": 3, "is_polar": false, "nearest_neighbours_Å": {"Am–Cl": 2.69, "K–Cl": 3.0, "Rb–Cl": 3.37}, "neighbours": {"Rb": "9 Cl (3 at 3.37 and 6 at 3.84 Å)", "K": "6 Cl at 3.00 Å [KCl₆ octahedron, angles 78 to 102°]", "Am": "6 Cl at 2.69 Å [AmCl₆ octahedron]", "Cl": "1 Am at 2.69 Å, 1 K at 3.00 Å and 3 Rb (1 at 3.37 and 2 at 3.84 Å)"}, "lowest_mixture_of_other_formulas": [{"formula": "Rb2AmCl5", "space_group": "Pnma", "share_of_atoms": 0.8, "formation_energy_eV_per_atom": -2.418, "structure_is_by_analogy": true}, {"formula": "KCl", "space_group": "Fm-3m", "share_of_atoms": 0.2, "formation_energy_eV_per_atom": -2.288, "structure_is_from": "the Materials Project"}], "energy_above_that_mixture_meV_per_atom": 83}, "structure": {"cell": {"a": 7.643, "c": 21.355}, "sites": [["Rb", "6c", 0, 0, 0.2181], ["K", "3a", 0, 0, 0], ["Am", "3b", 0, 0, 0.5], ["Cl", "18h", 0.1638, 0.8362, 0.0971]], "relaxed_in": "r²SCAN+rVV10", "before_relaxation": {"source": "a guess, made by putting other elements into another crystal's structure, with its cell estimated from like compounds, by learned potentials and a fit to DFT's volumes", "space_group": "Fm-3m", "cell": {"a": 11.192}, "sites": [["Rb", "8c", 0.25, 0.25, 0.25], ["K", "4a", 0, 0, 0], ["Am", "4b", 0.5, 0.5, 0.5], ["Cl", "24e", 0.2618, 0, 0]]}}, "notes_on_the_results": {"notes": ["The crystal's relaxation began in space group Fm-3m with 10 atoms in the primitive cell, and didn't keep that symmetry.", "The formation energy is relative to bcc Rb, bcc K, double hcp Am (antiferromagnetic in r²SCAN+rVV10, unlike the real metal) and Cl₂ molecules.", "Another structure of this formula, one built by analogy with a form of Rb₂KEuCl₆, in space group Fm-3m, lies 14 meV per atom above the crystal.", "The magnetic order is undecided, since the lowest states are too close to rank with confidence. The spins lie 7.6 Å or more apart and hardly couple, so they would be paramagnetic at all but the lowest temperatures.", "The starting structure's symmetry leaves electrons in a partly filled degenerate level, so strains that split it were tried too, and led to this state.", "Spin–orbit coupling, which the search of orders leaves out, splits an f shell's levels by itself, so the real crystal may gain nothing by distorting.", "The band gap is indirect, from Γ to the zone-boundary point k = (0, 0, 1.5). Both edges of the gap belong to the majority spin. The least direct gap within one spin lies at the zone-boundary point k = (0, 0, 1.5). r²SCAN puts the filled 5f levels of americium too high and the empty ones too low, so the real gap may be much wider than r²SCAN's, as it was by 1.5 to 2 eV in our tests of three dioxides. Here k is in the reciprocal axes of the conventional cell.", "Spin–orbit coupling changes the gap by at most a third, and on average narrows the direct gaps by under a third of the least one, so the bands are taken not to be inverted by it."]}, "run_times": {"relaxation_and_ground_state": ["r²SCAN+rVV10 single point, 9 runs (10 atoms, spin-polarised): from 30 s (4×4×4 k-mesh, light settings) to 69 s (100 k-points) on 4 vCPUs (Intel Xeon), summing to 8.0 min.", "r²SCAN+rVV10 single point, 8 runs (20 atoms, spin-polarised): from 28 s (25 k-points, light settings) to 97 s (196 k-points) on 16 vCPUs (Intel Xeon), summing to 8.1 min.", "r²SCAN+rVV10 relaxation, 9 runs (spin-polarised): from 32 s (10 atoms, 4×4×4 k-mesh, 2 steps) to 12 min (20 atoms, 32 k-points, 13 steps) on 16 vCPUs (Intel Xeon), summing to 33 min.", "r²SCAN+rVV10 relaxation (20 atoms, 196 k-points, spin-polarised, 2 steps): 2.4 min on 32 vCPUs (Intel Xeon).", "r²SCAN+rVV10 single point with band energies, 3 runs (10 atoms, spin-polarised): from 20 s (50 k-points, bands at 12 k-points) to 43 s (100 k-points, bands at 60 k-points) on 16 vCPUs (Intel Xeon), summing to 96 s.", "r²SCAN+rVV10+SOC single point with band energies, 2 runs (10 atoms, 50 k-points): 1.8 min (bands at 12 k-points) and 2.5 min (with a search for the band edges over many further k-points) on 16 vCPUs (Intel Xeon).", "Together these used 14 vCPU-hours."]}}